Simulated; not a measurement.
{"formula": "C13H9CoN5O5", "space_group": "C2/c", "property": "electric field gradients and quadrupole couplings", "method": {"name": "r²SCAN+rVV10", "program": "dft", "known_error": "In our tests on 74 crystals, none a known magnet or with a U, 83 quadrupole couplings lay typically 10% from the measured ones, but small ones can be far off, and in four salts with nearly degenerate d orbitals Fe's Mössbauer splittings were mostly 1.6 to 3 times too large."}, "notes": ["The gradients are for atoms at rest. Vzz is the tensor's principal value of largest size. A coupling is the size of eQVzz/h, for the isotope's tabulated quadrupole moment Q (Stone, IAEA, INDC(NDS)-0833, 2021). A site's number counts its element's sites in the structure's order.", "The gradients are those of the magnetic state, whose order, uneven filling of the orbitals or slight distortion can give a site a gradient or an asymmetry that the structure's symmetry forbids. Where it makes a site's atoms differ, the largest is given. An NQR line leaves out the hyperfine field of that order, which would split it.", "Our tests had no ²H, and no ¹⁴N in a molecule. Where water or a CH₃, NH₃ or NH₄ group turns, a measured coupling is an average, and can be far smaller.", "The remaining notes are on the crystal's structure and ground state.", "Without a U, the gap in r²SCAN+rVV10 of a compound with moments on an open d shell can be several times too narrow.", "r²SCAN+rVV10 can choose the wrong magnetic order, or give one to a crystal that really has none."], "caution": "Some of these results are doubtful; see the notes after them.", "structure": {"cell": {"a": 12.347, "b": 13.637, "c": 7.371, "beta": 94.43}, "sites": [["Co", "4a", 0, 0, 0], ["C", "4e", 0, 0.1752, 0.25], ["C", "4e", 0, 0.2853, 0.25], ["C", "4e", 0, 0.4888, 0.25], ["C", "8f", 0.0812, 0.3355, 0.1676], ["C", "8f", 0.0839, 0.4374, 0.1768], ["C", "8f", 0.1785, 0.409, 0.5934], ["C", "8f", 0.2204, 0.1096, 0.4587], ["C", "8f", 0.2299, 0.0473, 0.9241], ["O", "4e", 0, 0.9176, 0.25], ["O", "8f", 0.0375, 0.1337, 0.1159], ["O", "8f", 0.0873, 0.2214, 0.7464], ["N", "4e", 0, 0.822, 0.25], ["N", "8f", 0.1638, 0.023, 0.4686], ["N", "8f", 0.1723, 0.4903, 0.1146], ["H", "4e", 0, 0.568, 0.25], ["H", "8f", 0.1123, 0.3602, 0.6145], ["H", "8f", 0.1417, 0.294, 0.1018], ["H", "8f", 0.1847, 0.1786, 0.4928], ["H", "8f", 0.2078, 0.1234, 0.9092]], "relaxed_in": "r²SCAN+rVV10", "starting_structure": "a measured one from the Crystallography Open Database"}, "values": {"sites": {"Co": {"Vzz_1e21_V_per_m2": 13.1, "asymmetry": 0.27, "Vzz_axis": "at 70° to its shortest bond (to O)", "isotope": "59Co", "quadrupole_coupling_size_MHz": 133, "highest_NQR_line_MHz": 28.3}, "C1": {"Vzz_1e21_V_per_m2": 3.51, "asymmetry": 0.31}, "C2": {"Vzz_1e21_V_per_m2": 2.74, "asymmetry": 0.24}, "C3": {"Vzz_1e21_V_per_m2": 1.74, "asymmetry": 0.14}, "C4": {"Vzz_1e21_V_per_m2": 2.33, "asymmetry": 0.23}, "C5": {"Vzz_1e21_V_per_m2": -3.0, "asymmetry": 0.14}, "C6": {"Vzz_1e21_V_per_m2": -2.69, "asymmetry": 0.66}, "C7": {"Vzz_1e21_V_per_m2": -2.17, "asymmetry": 0.16}, "C8": {"Vzz_1e21_V_per_m2": -2.37, "asymmetry": 0.16}, "O1": {"Vzz_1e21_V_per_m2": 23.4, "asymmetry": 0.8, "isotope": "17O", "quadrupole_coupling_size_MHz": 14.5, "highest_NQR_line_MHz": 3.96}, "O2": {"Vzz_1e21_V_per_m2": -12.3, "asymmetry": 0.67, "isotope": "17O", "quadrupole_coupling_size_MHz": 7.62, "highest_NQR_line_MHz": 2.13}, "O3": {"Vzz_1e21_V_per_m2": -20.8, "asymmetry": 0.95, "isotope": "17O", "quadrupole_coupling_size_MHz": 12.9, "highest_NQR_line_MHz": 3.44}, "N1": {"Vzz_1e21_V_per_m2": 0.95, "asymmetry": 0.41, "isotope": "14N", "quadrupole_coupling_size_MHz": 0.47, "highest_NQR_line_MHz": 0.4}, "N2": {"Vzz_1e21_V_per_m2": -5.6, "asymmetry": 0.31, "isotope": "14N", "quadrupole_coupling_size_MHz": 2.77, "highest_NQR_line_MHz": 2.29}, "N3": {"Vzz_1e21_V_per_m2": -5.0, "asymmetry": 0.26, "isotope": "14N", "quadrupole_coupling_size_MHz": 2.47, "highest_NQR_line_MHz": 2.02}, "H1": {"Vzz_1e21_V_per_m2": 2.86, "asymmetry": 0.11, "isotope": "2H", "quadrupole_coupling_size_MHz": 0.198, "highest_NQR_line_MHz": 0.154}, "H2": {"Vzz_1e21_V_per_m2": 2.89, "asymmetry": 0.12, "isotope": "2H", "quadrupole_coupling_size_MHz": 0.2, "highest_NQR_line_MHz": 0.156}, "H3": {"Vzz_1e21_V_per_m2": 2.9, "asymmetry": 0.08, "isotope": "2H", "quadrupole_coupling_size_MHz": 0.2, "highest_NQR_line_MHz": 0.154}, "H4": {"Vzz_1e21_V_per_m2": 2.96, "asymmetry": 0.09, "isotope": "2H", "quadrupole_coupling_size_MHz": 0.205, "highest_NQR_line_MHz": 0.158}, "H5": {"Vzz_1e21_V_per_m2": 2.86, "asymmetry": 0.12, "isotope": "2H", "quadrupole_coupling_size_MHz": 0.198, "highest_NQR_line_MHz": 0.154}}}, "ground_state": {"method": "r²SCAN+rVV10", "program": "dft", "energy_above_hull_meV_per_atom": 321, "magnetic_order": "ferromagnetic", "kind_of_order_is_decided_in_this_method": false}, "notes_on_the_results": {"notes": ["By Löwdin's projections, Co's d orbitals hold 7.25 electrons, and dxy + dx²−y² − (dxz + dyz)/2 − dz² is +0.33, with z along the axis of Vzz. These counts move charge from anions to cations, so they compare only between sites with like neighbours, and to about 0.03 electron. A positive imbalance makes Vzz more positive, but uneven p orbitals, which aren't counted, often outweigh it.", "Where the asymmetry is near 1, Vzz's sign and axis say little.", "The remaining notes are on the crystal's structure and ground state.", "The magnetic order is undecided, since the lowest states are too close to rank with confidence."]}, "run_times": {"this_property": ["r²SCAN+rVV10 single point with electric field gradients (66 atoms, 64 k-points, spin-polarised): 2.6 min on 16 vCPUs (AMD EPYC).", "r²SCAN+rVV10 single point (66 atoms, 64 k-points, spin-polarised): 2.6 min on 16 vCPUs (AMD EPYC).", "Together these used 85 vCPU-minutes."]}}